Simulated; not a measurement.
{"formula": "Gd1.5Y0.5BiO2", "space_group": "I4/mmm", "property": "random alloy", "of": {"alloy": "(Gd1-xYx)2BiO2", "x": 0.25}, "method": {"name": "r²SCAN on a special quasirandom cell of 60 atoms, at 0 K and without the entropy of mixing", "program": "The DFT code, and icet 4.0 for the arrangement", "known_error": "We have no test on such alloys, and in our tests on eight alloys of two metals, the mixing energy missed the measured or fitted one by 17 meV per atom on average, and by 48 in Cu–Au."}, "notes": ["The distances are means over each shared site's 4 nearest atoms."], "values": {"mixing_energy_meV_per_atom": 0.7, "interaction_parameter_eV_per_shared_site": 0.009, "formation_energy_eV_per_atom": -2.884, "net_spin_moment_μB_per_atom": null, "mean_sizes_of_spin_moments_in_atomic_spheres_μB": {"Gd": 6.85}, "density_g_per_cm3": 8.36, "volume_Å3_per_atom": 20.72, "volume_above_vegards_law_percent": 0.2, "mean_nearest_neighbour_distances_Å": {"Gd–O": 2.26, "Y–O": 2.23}}, "structure": {"cell": {"a": 3.901, "c": 13.615}, "sites": [[{"Gd": 0.75, "Y": 0.25}, "4e", 0, 0, 0.3327], ["Bi", "2a", 0, 0, 0], ["O", "4d", 0, 0.5, 0.25]], "relaxed_in": "r²SCAN", "starting_structure": "one between the relaxed Gd2BiO2 and Y2BiO2, both begun in the structure of Gd2BiO2, which is a calculated one from the Materials Project"}, "ground_state": {"method": "r²SCAN", "program": "dft", "energy_above_hull_meV_per_atom": 1}, "notes_on_the_results": {"notes": ["By a learned potential, Gd2BiO2 would distort in this structure and gain 3 meV per atom. Its energy and volume leave that out, while the alloy's cell was free to distort, so the mixing energy may be too low, and the departure from Vegard's law may be the distortion's.", "By a learned potential, Y2BiO2 would distort in this structure and gain 2 meV per atom. Its energy and volume leave that out, while the alloy's cell was free to distort, so the mixing energy may be too low, and the departure from Vegard's law may be the distortion's.", "The mixing energy takes the end members on the cell's own k-points, and would be 0.9 meV per atom with them on their usual meshes. In our tests on small cells of metals, the k-points left errors of up to 4 meV per atom in the mixing energy.", "The cell's spins were started in the antiferromagnetic order that was found for Gd2BiO2. No other start was tried, so a lower state may exist, and a real alloy's spins may be disordered. The mixing energy is taken from each end member's own lowest state, which for Y2BiO2 has no moments.", "The cell's net moment of 0.23 μB per atom doesn't count as a value, since it depends on how this one arrangement shares the atoms between the two directions of spin.", "The structure is the supercell's average, in Gd2BiO2's symmetry, and the atoms lie up to 0.24 Å from its sites. A learned potential took the relaxation's first steps, and DFT finished it.", "The formation energy is relative to ferromagnetic hcp Gd, hcp Y (ferromagnetic in r²SCAN, unlike the real metal; the moments lower that metal by about 40 meV per Y atom), rhombohedral Bi and O₂ molecules."]}, "run_times": {"this_property": ["r²SCAN single point, 13 runs (spin-polarised): from 4 s (5 atoms, 100 k-points) to 32 s (10 atoms, 288 k-points, light settings) on 4 vCPUs, summing to 2.7 min.", "r²SCAN single point (10 atoms, 512 k-points, spin-polarised): 8 s on 16 vCPUs (AMD EPYC 9R05).", "r²SCAN relaxation (5 atoms, 400 k-points, spin-polarised, 6 steps): 12 s on 4 vCPUs (AMD EPYC).", "r²SCAN single point with band energies (10 atoms, 512 k-points, bands at 186 k-points, spin-polarised): 4 s on one H100 GPU.", "r²SCAN single point with density of states (10 atoms, 162 k-points, 1,296-point k-mesh for the density of states, spin-polarised): 39 s on 4 vCPUs (Intel Xeon 6975P-C).", "r²SCAN+SOC single point with density of states (10 atoms, 162 k-points, 1,296-point k-mesh for the density of states): 6.5 min on 16 vCPUs (Intel Xeon).", "The learned potential PET-MAD, first guess at the structure, which DFT may not use (5 atoms): 11 s on 4 vCPUs (Intel Xeon).", "r²SCAN single point, 6 runs (5 atoms): from 4 s (972 k-points) to 21 s (960 k-points) on 4 vCPUs, summing to 57 s.", "r²SCAN single point, 2 runs (spin-polarised): 13 s (10 atoms, 480 k-points) and 4.8 min (60 atoms, 80 k-points) on 16 vCPUs (AMD EPYC).", "r²SCAN relaxation (5 atoms, 400 k-points, 6 steps): 11 s on 4 vCPUs (Intel Xeon).", "r²SCAN relaxation (60 atoms, 36 k-points, spin-polarised, 4 steps): 5.8 min on 16 vCPUs (AMD EPYC).", "r²SCAN single point with band energies (5 atoms, 400 k-points, bands at 210 k-points): 6 s on 4 vCPUs (AMD EPYC).", "The learned potential PET-OMat, relaxations of the shaken end members, with the choice of their supercell (60 atoms): 50 s on 4 vCPUs (Intel Xeon).", "icet and the learned potential PET-OMat, search for a special quasirandom structure, and its relaxation to start DFT from (60 atoms): 34 s on 4 vCPUs (Intel Xeon).", "r²SCAN relaxation, unconverged, 2 runs (60 atoms, 36 k-points, spin-polarised, 6 steps): 11 to 13 min each on 16 vCPUs (AMD EPYC).", "Together these used 11 vCPU-hours and 4 s of an H100.", "Of these, the runs added for a random alloy's supercell (methods run: r²SCAN, a learned potential) used 9.5 vCPU-hours and 4 s of an H100.", "A calculation may also rest on runs that weren't added for it.", "Its runs, timed or not, include those on its pure end members."]}}